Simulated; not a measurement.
{"formula": "RbCeCu2P2", "space_group": "P-3m1", "property": "magnetic ground state among collinear orders", "method": {"name": "r²SCAN", "program": "dft", "known_error": "On compounds of Ce, Yb and the actinides in our tests, it told rightly whether a magnet has a net moment or is an antiferromagnet in 29 of 41, and gave moments to 30 of 43 that have no magnetic order. Its competing phases and elements may have used any of our builds. Put on one zero, their energies agreed within 0.13 meV per atom in nine of ten, but about one magnetic run in fifty ended in another state."}, "notes": ["The moments are spins alone, and a site's is that within a sphere whose radius is about 0.4 of its atom's shortest bond.", "r²SCAN leaves the 4f electron of trivalent Ce at the Fermi level, which can make an insulator a metal. A partly filled 4f shell has several states in r²SCAN, and a calculation can end in one that is up to 0.1 eV per atom above the lowest.", "r²SCAN can give a metal moments that are too large, or that the real one lacks, and can choose the wrong order.", "The moment on Ce is the spin alone, without the orbital moment, which opposes the spin and is usually larger."], "caution": "Some of these results are doubtful; see the notes after them.", "structure": {"cell": {"a": 4.065, "c": 9.187}, "sites": [["Rb", "1a", 0, 0, 0], ["Ce", "1b", 0, 0, 0.5], ["Cu", "2d", "1/3", "2/3", 0.285], ["P", "2d", "1/3", "2/3", 0.705]], "relaxed_in": "r²SCAN", "starting_structure": "a calculated one from the Alexandria database"}, "values": {"magnetic_order": "antiferromagnetic", "kind_of_order_is_decided_in_this_method": false, "net_moment_μB_per_formula_unit": 0.0, "site_moments_μB": {"Ce": [0.89, -0.89]}, "list_of_orders": [{"order": "the ground state's order (spins opposed in none of the Ce–Ce pairs at 4.07 Å, none at 7.04 Å and all at 9.19 Å)", "energy_meV_per_magnetic_atom": -0.9}, {"order": "parallel spins", "energy_meV_per_magnetic_atom": 0}, {"order": "spins opposed in 2/3 of the Ce–Ce pairs at 4.07 Å, 2/3 at 7.04 Å and none at 9.19 Å", "energy_meV_per_magnetic_atom": 6.1}, {"order": "spins opposed in 2/3 of the Ce–Ce pairs at 4.07 Å, 2/3 at 7.04 Å and all at 9.19 Å", "energy_meV_per_magnetic_atom": 6.2}]}, "ground_state": {"method": "r²SCAN", "program": "dft", "energy_above_hull_meV_per_atom": 0}, "notes_on_the_results": {"notes": ["By their coarse meshes of k-points, the list's energies can be several meV off.", "The magnetic order is undecided, since the lowest states are too close to rank with confidence. One of them has a net moment of 1.0 μB per formula unit, and the values are for another. Spins are parallel out to 8.13 Å, and opposed in all of the Ce–Ce pairs at 9.19 Å and in all at 10.05 Å. The spins form alternating (001) layers, 9.2 Å apart.", "This is the lowest state found from six collinear starts. The list's distances and energies, per Ce, are from rougher runs with fewer k-points, on the structure relaxed from parallel spins. With the full k-points, and relaxed only where that promised a gain, this state lies 0.8 meV per Ce below parallel spins. Relaxing this order promised next to no gain, so its structure is the one to which the parallel start relaxed. The list leaves out further states, from +6.9 up."]}}